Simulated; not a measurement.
{"formula": "Rb2BaSnTe4", "space_group": "I-42m", "property": "effective masses", "method": {"name": "r²SCAN+rVV10 without spin–orbit coupling or phonons, as the bare bands' conductivity masses, averaged over each edge's carriers at 300 K", "program": "The DFT code and BoltzTraP2 26.3.1", "known_error": "In our tests against HSE06 with spin–orbit coupling, r²SCAN's mean masses were 8% off for the electrons of 12 semiconductors and 13% off for the holes of nine, which were mostly too light."}, "notes": ["A carrier's mass is the harmonic mean over directions.", "The distance to the next band is the least at one k-point, among the states within 0.1 eV of the edge.", "Spin–orbit coupling on its heavy atoms can change the masses markedly.", "Coordinates of k are in the reciprocal axes of the conventional cell.", "The remaining notes are on the crystal's structure and ground state.", "The gap in r²SCAN+rVV10 is typically 20 to 30% too narrow, by our tests.", "With spin–orbit coupling a gap in r²SCAN+rVV10 is usually too narrow, so it needn't be nearer the real one than the gap without."], "structure": {"cell": {"a": 8.662, "c": 8.339}, "sites": [["Rb", "4c", 0, 0.5, 0], ["Ba", "2a", 0, 0, 0], ["Sn", "2b", 0, 0, 0.5], ["Te", "8i", 0.1858, 0.1858, 0.3053]], "relaxed_in": "r²SCAN+rVV10", "starting_structure": "a calculated one, made by putting other elements into a structure from the Materials Project or the Crystallography Open Database and relaxing it with the learned potential PET-OMat"}, "values": {"electron_mass_mₑ": 0.42, "electron_masses_by_direction_mₑ": {"in the ab plane": 0.46, "along c": 0.37}, "electron_density_of_states_mass_mₑ": 0.41, "effective_density_of_conduction_states_at_300_K_per_cm3": 6.5e+18, "conduction_bottom_at": "zone-boundary point k = (1, 0, 0)", "distance_to_the_next_conduction_band_eV": 1.54, "hole_mass_mₑ": 1.3, "hole_masses_by_direction_mₑ": {"in the ab plane": 0.98, "along c": 3.4}, "hole_density_of_states_mass_mₑ": 1.6, "effective_density_of_valence_states_at_300_K_per_cm3": 4.9e+19, "valence_top_at": "zone-boundary point k = (1, 0, 0)", "distance_to_the_next_valence_band_eV": 0.02}, "ground_state": {"method": "r²SCAN+rVV10", "program": "dft", "energy_above_hull_meV_per_atom": 12, "magnetic_order": "none"}, "run_times": {"this_property": ["r²SCAN+rVV10 single point with band energies, 2 runs (8 atoms, 3×3×3 k-mesh): 19 s (bands at 27 k-points) and 29 s (bands at 48 k-points) on 4 vCPUs (Intel Xeon).", "r²SCAN+rVV10 single point with band energies, 4 runs (8 atoms, 3×3×3 k-mesh): from 10 s (bands at 157 k-points) to 30 s (bands at 320 k-points) on 16 vCPUs (Intel Xeon), summing to 69 s.", "BoltzTraP2, band interpolation and Boltzmann transport (8 atoms, 5 bands, 354 irreducible k-points): 8 s on 4 vCPUs (Intel Xeon).", "Together these used 22 vCPU-minutes."]}}